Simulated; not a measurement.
{"formula": "BiScO3", "space_group": "Pnma", "property": "band gap under pressure", "method": {"name": "r²SCAN, from cells of slightly less and more volume with the shape and atoms relaxed, at 0 K", "program": "dft", "known_error": "In our tests of r²SCAN on nine mostly stiff crystals without moments, the gap's dE/d ln V was on average 1.0 eV from the measured one and its dE/dP 7 meV per GPa, though a soft crystal's error per GPa can be many times that."}, "notes": ["The slopes leave out spin–orbit coupling, which can change them.", "The remaining notes are on the crystal's structure and ground state.", "A crystal with this formula and space group has been made, but this one began from another, predicted structure, and needn't have the same arrangement of atoms.", "A real form can lie above another if it is made at high pressure or temperature. DFT can also misrank two forms, as r²SCAN puts rutile above anatase, and hcp Co above bcc.", "With spin–orbit coupling a gap in r²SCAN is usually too narrow, so it needn't be nearer the real one than the gap without."], "caution": "Some of these results are doubtful; see the notes after them.", "structure": {"cell": {"a": 5.866, "b": 8.035, "c": 5.549}, "sites": [["Bi", "4c", 0.0402, 0.25, 0.4898], ["Sc", "4a", 0, 0, 0], ["O", "4c", 0.4644, 0.25, 0.6166], ["O", "8d", 0.1907, 0.555, 0.6822]], "relaxed_in": "r²SCAN", "starting_structure": "a calculated one from the Alexandria database"}, "values": {"gap_slope_with_pressure_meV_per_GPa": 5.2, "gap_slope_with_log_volume_eV": -0.83, "least_direct_gap_slope_with_log_volume_eV": -0.54, "hydrostatic_bulk_modulus_GPa": 160}, "ground_state": {"method": "r²SCAN", "program": "dft", "energy_above_hull_meV_per_atom": 36, "band_gap_eV": 3.38, "band_gap_with_spin_orbit_eV": 2.9, "magnetic_order": "none"}, "notes_on_the_results": {"notes": ["With 2% less and more volume (steps of 0.02 in ln V), and the shape and atoms relaxed, the pressure changes by +3.36 and −3.05 GPa, which is a bulk modulus of 160 GPa. Each 1% of volume changes a by 0.33%, b by 0.36% and c by 0.32%.", "The r²SCAN gap changes by +16 meV when squeezed and by −18 meV when stretched, so dE/d ln V is −0.83 eV and dE/dP is 5.2 meV per GPa.", "The least direct gap changes by +12 meV when squeezed and by −10 meV when stretched, so its dE/d ln V is −0.54 eV and its dE/dP is 3.4 meV per GPa.", "A slope of under 1 eV in the volume is within the method's error, so even its sign is unsure.", "The remaining notes are on the crystal's structure and ground state.", "Another structure of this formula, one from the Materials Project in space group C2/c, lies 11 meV per atom below the crystal.", "Without spin–orbit coupling, a wide gap in r²SCAN of an oxide of Bi is typically within about 10% of the measured edge of absorption."]}, "run_times": {"this_property": ["r²SCAN relaxation in a fixed cell, 6 runs (20 atoms, 150 k-points): from 15 s (1 step) to 72 s (5 steps) on 16 vCPUs (Intel Xeon), summing to 3.3 min.", "r²SCAN single point with band energies, 3 runs (20 atoms, 36 k-points, bands at 48 k-points): 7 to 11 s each on 16 vCPUs, summing to 28 s.", "Together these used 60 vCPU-minutes."]}}